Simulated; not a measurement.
{"formula": "SrNdCuS3", "space_group": "Pnma", "property": "surface energy and band edges", "of": {"face": "(0 0 1)", "termination": "Sr, with S at 1.34 Å beneath it as cut"}, "method": {"name": "r²SCAN on a slab, with HSE06 for the band edges that are marked so", "program": "our DFT code", "known_error": "In our tests on ten faces, ionisation energies were on average 0.4 eV off in HSE06 and 0.8 in r²SCAN, and up to 1.1 and 1.7 too low (MgO), and seven faces' affinities 0.3 and 0.4 eV off on average, and up to 0.9 and 1.2; the surface energy is untested."}, "notes": ["The band edges are the crystal's own, and leave out the face's states in the gap.", "The cut isn't flat, but goes round some atoms.", "The cut breaks 14.0 Sr–S (3.03 to 3.15 Å) bonds per nm², for the two new faces together.", "The band edges leave out the 4f levels of Nd, which may really lie in the gap and set the ionisation energy or the affinity.", "The slab is bare and stoichiometric. A learned potential (PET-OMat) chose its cut and starting positions, from which r²SCAN relaxed it, with its middle held. A reconstruction may have been missed.", "The remaining notes are on the crystal's structure and ground state.", "Nd is calculated as trivalent, with its 4f electrons held in the core, so their moment and levels are left out. Its PAW file is pslibrary's, regenerated with an added f projector that was set by agreement with VASP.", "r²SCAN puts Cu's and Ag's filled d levels too high, so such a compound's gap is typically 0.6 to 1.1 eV too narrow, and can close."], "caution": "The crystal's structure or ground state is in some doubt; see the notes after the results.", "structure": {"cell": {"a": 10.662, "b": 4.006, "c": 12.937}, "sites": [["Sr", "4c", 0.2089, 0.25, 0.0036], ["Nd", "4c", 0.4819, 0.25, 0.769], ["Cu", "4c", 0.2695, 0.25, 0.2772], ["S", "4c", 0.1098, 0.25, 0.3996], ["S", "4c", 0.2399, 0.25, 0.6745], ["S", "4c", 0.4502, 0.25, 0.379]], "relaxed_in": "r²SCAN", "starting_structure": "a calculated one from the Materials Project", "slab": {"atoms": 48, "thickness_A": 25.9, "surface_cell": {"a": 4.01, "b": 10.66, "gamma": 90.0}}}, "values": {"surface_energy_J_per_m2": 0.71, "ionisation_energy_eV": 3.11, "electron_affinity_eV": 1.69, "ionisation_energy_hse06_eV": 3.69, "electron_affinity_hse06_eV": 1.57, "gap_at_face_eV": 1.2, "filled_surface_states_above_valence_top_eV": 0.22, "tensile_surface_stress_averaged_over_directions_N_per_m": -0.9, "outer_atoms_move_out_from_slab_middle_A": {"Sr": -0.6}}, "ground_state": {"method": "r²SCAN", "program": "our DFT code", "energy_above_hull_meV_per_atom": 0, "magnetic_order_without_4f_moments": "none"}, "notes_on_the_results": {"notes": ["The remaining notes are on the crystal's structure and ground state.", "Learned potentials relaxed some other structures of this formula and put them higher, and DFT didn't calculate them, so one may still be lower."]}, "run_times": {"this_property": ["The learned potential PET-OMat, first guess at the structure, which DFT may not use (24 atoms): 9 s on 4 vCPUs (AMD EPYC).", "The learned potential PET-OMat, screening and relaxations of candidate slabs, 3 runs (at most 128 atoms): from 53 s (1 face) to 6.0 min (14 faces) on 16 vCPUs (AMD EPYC), summing to 7.8 min.", "Our DFT code, r²SCAN relaxation in a fixed cell, 6 runs (cell with vacuum): from 20 s (24 atoms, 8 k-points, 6 steps) to 1.9 min (72 atoms, 12 k-points, 6 steps) on 16 vCPUs (AMD EPYC), summing to 4.5 min.", "Our DFT code, r²SCAN single point, 6 runs: from 14 s (24 atoms, 70 k-points) to 71 s (72 atoms, 14 k-points, cell with vacuum) on 16 vCPUs (AMD EPYC), summing to 3.0 min.", "Our DFT code, r²SCAN single point, 6 runs (24 atoms): from 18 s (3 k-points, cell with vacuum) to 35 s (10 k-points, cell with vacuum) on 4 vCPUs (AMD EPYC), summing to 2.6 min.", "Our DFT code, r²SCAN single point with band energies, 3 runs (bands at 21 k-points, cell with vacuum): from 48 s (48 atoms, 10 k-points) to 2.1 min (72 atoms, 14 k-points) on 16 vCPUs (AMD EPYC), summing to 3.9 min.", "Our DFT code, r²SCAN single point with band energies, 2 runs (24 atoms, bands at 1 k-point): 19 s (12 k-points) and 31 s (32 k-points) on 4 vCPUs (AMD EPYC).", "Our DFT code, HSE06 single point (24 atoms, 32 k-points): 3.2 min on 32 vCPUs (AMD EPYC).", "Our DFT code, HSE06 single point, 3 runs (cell with vacuum): from 2.6 min (24 atoms, 3 k-points) to 62 min (48 atoms, 4 k-points) on 16 vCPUs (AMD EPYC), summing to 72 min.", "Together these used 26 vCPU-hours.", "These runs were for 3 cuts of its faces together."]}}